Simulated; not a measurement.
{"formula": "TiPt12Sn3", "space_group": "P4/mmm", "property": "electric field gradients and quadrupole couplings", "method": {"name": "r²SCAN", "program": "dft", "known_error": "These runs use's own PAW data, which differ from the ground state's."}, "notes": ["The gradients are for atoms at rest. Vzz is the tensor's principal value of largest size. A coupling is the size of eQVzz/h, for the isotope's tabulated quadrupole moment Q (Stone, IAEA, INDC(NDS)-0833, 2021). A site's number counts its element's sites in the structure's order.", "Spin–orbit coupling is left out, which can move the gradients at and beside Pt and Sn. In our tests it moved some heavy elements' by next to nothing, and Bi's in Bi₂Se₃ by over half."], "caution": "Some of these results are doubtful; see the notes after them.", "values": {"sites": {"Ti": {"Vzz_1e21_V_per_m2": 0.09, "asymmetry": 0.0, "isotope": "49Ti", "quadrupole_coupling_size_MHz": 0.564, "highest_NQR_line_MHz": 0.121}, "Pt1": {"Vzz_1e21_V_per_m2": -9.9, "asymmetry": 0.0, "Vzz_axis": "along c"}, "Pt2": {"Vzz_1e21_V_per_m2": -16.6, "asymmetry": 0.0, "Vzz_axis": "along c"}, "Pt3": {"Vzz_1e21_V_per_m2": -17.1, "asymmetry": 0.0, "Vzz_axis": "along c"}, "Pt4": {"Vzz_1e21_V_per_m2": -14.5, "asymmetry": 0.16, "Vzz_axis": "at right angles to c"}, "Pt5": {"Vzz_1e21_V_per_m2": -17.3, "asymmetry": 0.1, "Vzz_axis": "at right angles to c"}, "Sn1": {"Vzz_1e21_V_per_m2": 0.87, "asymmetry": 0.0}, "Sn2": {"Vzz_1e21_V_per_m2": 1.6, "asymmetry": 0.0}}}, "structure": {"cell": {"a": 3.994, "c": 16.047}, "sites": [["Ti", "1a", 0, 0, 0], ["Pt", "1c", 0.5, 0.5, 0], ["Pt", "1d", 0.5, 0.5, 0.5], ["Pt", "2h", 0.5, 0.5, 0.2461], ["Pt", "4i", 0, 0.5, 0.1173], ["Pt", "4i", 0, 0.5, 0.3733], ["Sn", "1b", 0, 0, 0.5], ["Sn", "2g", 0, 0, 0.2471]], "relaxed_in": "r²SCAN", "starting_structure": "a calculated one from the Alexandria database"}, "ground_state": {"method": "r²SCAN", "program": "dft", "energy_above_hull_meV_per_atom": 0, "magnetic_order": "none"}, "notes_on_the_results": {"notes": ["By Löwdin's projections in the DFT code, Pt2's d orbitals hold 9.08 electrons, and dxy + dx²−y² − (dxz + dyz)/2 − dz² is 0.00, with z along the axis of Vzz; Pt3's d orbitals hold 9.08 electrons, and dxy + dx²−y² − (dxz + dyz)/2 − dz² is 0.00, with z along the axis of Vzz; Pt5's d orbitals hold 9.08 electrons, and dxy + dx²−y² − (dxz + dyz)/2 − dz² is 0.00, with z along the axis of Vzz. These counts move charge from anions to cations, so they compare only between sites with like neighbours, and to about 0.03 electron. A positive imbalance makes Vzz more positive, but uneven p orbitals, which aren't counted, often outweigh it.", "The gradient at Pt1, Pt2, Pt3, Pt4 and Pt5 is what is left of large parts that cancel.", "At Ti, Sn1 and Sn2, a coarser mesh of k-points may change the gradient by up to a quarter, or by 0.04 × 10²¹ V/m² where it is small.", "We haven't compared a gradient at Pt1, Pt2, Pt3, Pt4 and Pt5 with measurement, so the known error doesn't cover it."]}, "run_times": {"this_property": ["r²SCAN single point with electric field gradients (16 atoms, 726 k-points): 2.4 min on 4 vCPUs (Intel Xeon).", "r²SCAN single point with electric field gradients on a coarser k-mesh as a check (16 atoms, 324 k-points): 67 s on 4 vCPUs (Intel Xeon).", "r²SCAN single point (16 atoms, 864 k-points): 43 s on 16 vCPUs (Intel Xeon).", "Together these used 25 vCPU-minutes."]}}